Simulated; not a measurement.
{"formula": "InGaSe3", "space_group": "Cc", "property": "refractive index and optical absorption", "method": {"name": "r²SCAN+rVV10 by independent particles, moved to HSE06's gap, without excitons, local fields, phonons or spin–orbit coupling", "program": "dft", "known_error": "In our tests on 54 crystals with direct gaps over 1.2 eV, it missed the refractive index measured below the gap by 3% on average, while Abbe numbers were about a quarter too high, and absorption near the edge was often only half the measured."}, "notes": ["The onsets share the error of HSE06's gap. In our tests on 150 semiconductors to which it gave 1 to 4 eV, HSE06 missed the measured gap by 0.3 eV on average, and was up to about 1 eV too narrow in ionic ones.", "The remaining notes are on the crystal's structure and ground state.", "The gap in r²SCAN+rVV10 is typically 20 to 30% too narrow, by our tests."], "caution": "Some of these results are doubtful; see the notes after them.", "values": {"refractive_index_at_long_wavelengths": 2.66, "electronic_permittivity": 7.07, "refractive_index_at_589_nm": 2.99, "refractive_index_at_589_nm_by_polarisation": {"at 29° from c": 2.93, "along b": 2.96, "at 50° from a": 3.06}, "birefringence_at_long_wavelengths": 0.083, "birefringence_at_589_nm": 0.128, "abbe_number": null, "onset_of_direct_absorption_at_1_per_μm_eV": 1.94, "onset_above_band_gap_eV": 0.17, "onset_of_direct_absorption_at_10_per_μm_eV": 2.75, "direct_absorption_at_589_nm_per_μm": 2.0, "efficiency_of_an_ideal_solar_cell_0.5_μm_thick_by_direct_absorption_percent": 22.9}, "structure": {"cell": {"a": 6.913, "b": 11.931, "c": 6.947, "beta": 110.93}, "sites": [["In", "4a", 0, 0.0896, 0], ["Ga", "4a", 0.0278, 0.253, 0.4988], ["Se", "4a", 0.1101, 0.4147, 0.3536], ["Se", "4a", 0.1479, 0.269, 0.8776], ["Se", "4a", 0.1769, 0.0862, 0.4027]], "relaxed_in": "r²SCAN+rVV10", "starting_structure": "a calculated one from the Open Quantum Materials Database"}, "ground_state": {"method": "r²SCAN+rVV10", "program": "dft", "energy_above_hull_meV_per_atom": 17, "magnetic_order": "none"}, "notes_on_the_results": {"notes": ["Every transition is moved up by 0.48 eV, which makes the least direct gap 1.76 eV, as in HSE06. That is also its band gap.", "The transition across r²SCAN+rVV10's least direct gap, at Γ, is allowed: its Kane energy 2|p|²/m is 2.33 eV, as a mean over polarisations.", "Some polarisation reaches 1 per μm at 1.79 eV, and at 2.21 eV all of them do, a spread of 0.42 eV. The first polarisation lies nearly perpendicular to the ab plane and the last at 5° from a, 87° apart.", "Up to 9 eV, the mean ε₂, smoothed by 0.1 eV, has a peak of 11 at 5.8 eV.", "Light of 589 nm lies above the direct gap, so the index there is the real part of a complex one, which we haven't tested and which can change fast with the wavelength. The mean index rises by 0.2006 from 656 to 486 nm, for an Abbe number of 9.9, which doesn't count, since the crystal absorbs at or near those wavelengths.", "Sunlight (AM1.5G) offers 20.6 mA/cm² above the band gap of 1.76 eV, of which a film 500 nm thick on a mirror, with no reflection at its front, absorbs 17.0. With only the radiative loss of a perfect absorber with that gap, a film's efficiency would be 22.9%.", "The remaining notes are on the crystal's structure and ground state.", "The crystal lies 17 meV per atom above another structure of this formula, one from the Materials Project in space group P6_1."]}, "run_times": {"this_property": ["HSE06 single point with band energies (10 atoms, 63 k-points, bands at 5 k-points): 44 s on 16 vCPUs (AMD EPYC).", "r²SCAN+rVV10 single point with independent-particle optics (10 atoms, 4×4×4 k-mesh, 123 bands, k·p interpolation between the k-points): 2.3 min on 4 vCPUs (Intel Xeon).", "r²SCAN+rVV10 single point with independent-particle optics (10 atoms, 4×4×4 k-mesh, 1 k-point for the optics, 16 empty bands): 73 s on 4 vCPUs (Intel Xeon).", "Together these used 26 vCPU-minutes."]}}